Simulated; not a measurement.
{"formula": "Cu6TaNbS8", "space_group": "P-4m2", "property": "electronic permittivity and Born charges", "method": {"name": "HSE06 perturbation theory, with the ions held, on the structure from r²SCAN", "program": "dft", "known_error": "In our tests of HSE06 on 19 crystals without moments, the electronic permittivity was typically 2% from the measured one, and at worst 35% too low."}, "notes": ["The indices and the reflectance, at normal incidence, hold well below the gap and above the vibrations, and the polarisability is by Clausius and Mossotti's relation.", "Tensors have x along a and y in the plane of a and b, and a Born tensor is that of the atom at its site's listed position, with a row for each direction of the field. An element's sites are numbered in the structure's order.", "The structure's stability wasn't tested in HSE06.", "The values leave out spin–orbit coupling.", "The remaining notes are on the crystal's structure and ground state.", "r²SCAN puts Cu's and Ag's filled d levels too high, so such a compound's gap is typically 0.6 to 1.1 eV too narrow, and can close."], "values": {"electronic_permittivity": 5.35, "refractive_index": 2.31, "principal_refractive_indices": [2.314, 2.314, 2.314], "birefringence": 0.0, "reflectance_below_the_gap": 0.157, "electronic_polarisability_Å3_per_formula_unit": 46.8, "electronic_permittivity_tensor": [[5.35, 0, 0], [0, 5.35, 0], [0, 0, 5.36]], "born_charges_e": [{"site": "Cu1", "mean": 0.27, "tensor": [[0.39, 0, 0], [0, 0.39, 0], [0, 0, 0.03]]}, {"site": "Cu2", "mean": 0.31, "tensor": [[0.41, 0, 0], [0, 0.41, 0], [0, 0, 0.09]]}, {"site": "Cu3", "mean": 0.29, "tensor": [[0.23, -0.17, 0.02], [-0.17, 0.23, -0.02], [0.01, -0.01, 0.4]]}, {"site": "Ta", "mean": 2.41, "tensor": [[2.41, 0, 0], [0, 2.41, 0], [0, 0, 2.39]]}, {"site": "Nb", "mean": 2.37, "tensor": [[2.36, 0, 0], [0, 2.36, 0], [0, 0, 2.38]]}, {"site": "S1", "mean": -0.8, "tensor": [[-1.25, 0, 0.64], [0, -0.34, 0], [0.65, 0, -0.8]]}, {"site": "S2", "mean": -0.83, "tensor": [[-1.26, 0, -0.61], [0, -0.4, 0], [-0.6, 0, -0.82]]}]}, "structure": {"cell": {"a": 7.763, "c": 5.489}, "sites": [["Cu", "1a", 0, 0, 0], ["Cu", "1b", 0.5, 0.5, 0], ["Cu", "4i", 0.2495, 0.2495, 0.5], ["Ta", "1c", 0.5, 0.5, 0.5], ["Nb", "1d", 0, 0, 0.5], ["S", "4j", 0.243, 0, 0.2569], ["S", "4k", 0.2574, 0.5, 0.2575]], "relaxed_in": "r²SCAN", "starting_structure": "a calculated one from the Materials Project"}, "ground_state": {"method": "r²SCAN", "program": "dft", "energy_above_hull_meV_per_atom": 0, "magnetic_order": "none"}, "run_times": {"this_property": ["HSE06 single point (16 atoms, 16 k-points): 28 s on 16 vCPUs (AMD EPYC).", "HSE06 DFPT permittivity and Born charges with their ground state (16 atoms, 16 k-points, further k-points of its own for the field's response): 2.3 min on 16 vCPUs (AMD EPYC).", "Together these used 45 vCPU-minutes."]}}